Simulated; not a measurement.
{"formula": "TlNiCrCl6", "space_group": "P312", "property": "band gap", "method": {"name": "HSE06, without phonons or spin–orbit coupling, but for the values that name the coupling", "program": "dft", "known_error": "In our tests on 44 magnetic insulators of 3d metals, HSE06 missed the measured gap, mostly an edge of absorption, by 0.7 eV on average, and was usually too wide."}, "notes": ["Whether the gap is direct is judged in the zone of the magnetic cell, which is twice as large as the crystal's primitive cell and folds its bands.", "Excitations within a partly filled d shell can absorb light far below this gap.", "That is with the moments along c, and is only an estimate, since a magnet's band edges may be other states in the two methods.", "The remaining notes are on the crystal's structure and ground state.", "r²SCAN+U+rVV10 can choose the wrong magnetic order, or give one to a crystal that really has none."], "caution": "The crystal's structure or ground state is in some doubt; see the notes after the results.", "structure": {"cell": {"a": 6.148, "c": 7.093}, "sites": [["Tl", "1a", 0, 0, 0], ["Ni", "1d", "1/3", "2/3", 0.5], ["Cr", "1f", "2/3", "1/3", 0.5], ["Cl", "6l", 0.3675, 0.0059, 0.3099]], "relaxed_in": "r²SCAN+U+rVV10 (U = 2.4 eV on Ni and 1 eV on Cr)", "starting_structure": "a calculated one from the Alexandria database"}, "values": {"band_gap_eV": 3.38, "gap_type": "indirect", "least_direct_gap_eV": 3.41, "band_gap_with_spin_orbit_eV": 3.34, "sizes_of_the_largest_moments_within_atomic_spheres_μB": {"Cr": 2.77, "Ni": 1.68}}, "ground_state": {"method": "r²SCAN+U+rVV10", "program": "dft", "energy_above_hull_meV_per_atom": 42, "band_gap_eV": 2.49, "band_gap_with_spin_orbit_eV": 2.45, "magnetic_order": "antiferromagnetic", "kind_of_order_is_decided_in_this_method": false}, "notes_on_the_results": {"notes": ["The gap with spin–orbit coupling is HSE06's, less the 0.04 eV that the coupling takes from the gap in r²SCAN+U+rVV10 on this structure.", "The remaining notes are on the crystal's structure and ground state.", "The magnetic order is undecided, since the lowest states are too close to rank with confidence.", "The gap depends on the order: in r²SCAN+U+rVV10 and on the same k-points, another state, with a net moment of 1.0 μB per formula unit, has a gap that is 0.16 eV narrower."]}, "run_times": {"this_property": ["HSE06 single point with band energies (18 atoms, 32 k-points, bands at 2 k-points, spin-polarised): 4.1 min on 16 vCPUs (Intel Xeon)."]}}